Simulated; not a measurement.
{"formula": "Ti5NbPt6", "space_group": "Cmmm", "property": "Bader charges", "method": {"name": "r²SCAN, with Bader's analysis of the density", "program": "our DFT code", "known_error": "In our tests on over 100 crystals, our DFT code's and VASP's mean charges of an element differed by 0.01 e in the median, and by about 0.3 e at most, in perchlorates, where our DFT code's match a calculation with all the electrons."}, "notes": ["A Bader charge is not an oxidation state: in a salt it's usually smaller, and in an alloy it also counts how the atoms share the space.", "Our own script averages the atoms' charges, and gives any maximum of the density on a bond between two like atoms of a non-metal or metalloid to those atoms.", "Electrons between the atoms, as in an electride, count as an atom's unless the density has a maximum there.", "The values leave out spin–orbit coupling.", "The remaining notes are on the crystal's structure and ground state.", "r²SCAN can give a metal moments that are too large, or that the real one lacks, and can choose the wrong order."], "caution": "The crystal's structure or ground state is in some doubt; see the notes after the results.", "structure": {"cell": {"a": 3.969, "b": 11.909, "c": 7.854}, "sites": [["Ti", "2a", 0, 0, 0], ["Ti", "4i", 0, 0.3336, 0], ["Ti", "4j", 0, 0.3352, 0.5], ["Nb", "2d", 0, 0, 0.5], ["Pt", "4l", 0, 0.5, 0.2446], ["Pt", "8n", 0, 0.1674, 0.2478]], "relaxed_in": "r²SCAN", "starting_structure": "a calculated one from the Alexandria database"}, "values": {"mean_charges_e": {"Ti": 1.4, "Nb": 1.02, "Pt": -1.34}, "mean_basin_volumes_Å3": {"Ti": 9.8, "Nb": 13.8, "Pt": 20.5}}, "ground_state": {"method": "r²SCAN", "program": "our DFT code", "energy_above_hull_meV_per_atom": 29, "magnetic_order": "ferromagnetic", "kind_of_order_is_decided_in_this_method": false}, "notes_on_the_results": {"notes": ["The remaining notes are on the crystal's structure and ground state.", "The magnetic order is undecided, since the lowest states are too close to rank with confidence."]}, "run_times": {"this_property": ["Our DFT code, r²SCAN single point with Bader charges (12 atoms, 640 k-points, spin-polarised): 84 s on 16 vCPUs (AMD EPYC)."]}}